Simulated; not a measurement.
{"formula": "GdH2", "space_group": "Fm-3m", "property": "phonon-limited electrical resistivity", "method": {"name": "Harmonic phonons and their coupling to each spin's electrons by linear response in PBEsol, without spin–orbit coupling, and then the Boltzmann equation with the spins held in the ground state's order, whose result our own script scales to the converged plasma energies", "program": "dft", "known_error": "It leaves out magnons and disorder of the spins, and in our tests it gave 0.24 to 0.79 times the measured resistivities of seven magnets that are ordered at 300 K, and Fe's current a polarisation of 21%, against 77% measured in a film (arXiv:2412.20531), but no crystal in those tests has f electrons among its bands. Those tests had a wider smearing, of Methfessel and Paxton's kind, than this run, whose Gaussian of 0.05 eV we haven't tested against measurements."}, "notes": ["The mesh of phonons stands for a supercell 12 Å wide.", "The resistivity that is given without an axis is the inverse of the conductivity's mean over directions, any mean free path is a mean too, and each plasma energy a root mean square.", "Magnons and disorder of the spins are left out. They add to the resistivity and mix the two spins' currents, the more so the nearer the ordering temperature is, which isn't calculated here. PBEsol treats the f electrons of Gd as ordinary band electrons, which is wrong where they are nearly localised.", "A magnet's phonons are interpolated plainly, with no correction from the mesh for the Fermi surface, which can put λ a fifth or more off.", "These numbers are for spins that are held in order, which can itself make directions differ. If the real crystal orders only below 300 K, or not at all, then at 300 K its current isn't polarised, and any disordered moments may scatter more than the phonons do.", "It's in PBEsol since we don't run r²SCAN's linear response on magnets.", "The remaining notes are on the crystal's structure and ground state.", "r²SCAN can choose the wrong magnetic order in a metal."], "caution": "Some of these results are doubtful; see the notes after them.", "values": {"resistivity_300K_microohm_cm": 22, "principal_resistivity_300K_microohm_cm": [18, 18, 33], "current_weighted_mean_free_path_300K_nm": 8.6, "size_of_the_currents_spin_polarisation_percent": 0, "carriers_by_spin": {"each": {"plasma_energy_eV": 2.4, "states_at_fermi_level_per_eV_per_atom": 0.15, "electron_phonon_coupling_lambda": 0.23, "transport_electron_phonon_coupling": 0.27}}}, "structure": {"cell": {"a": 5.288}, "sites": [["Gd", "4a", 0, 0, 0], ["H", "8c", 0.25, 0.25, 0.25]], "relaxed_in": "r²SCAN", "starting_structure": "a measured one from the Crystallography Open Database"}, "measured": ["The measured Néel temperature is 21 K (quoted by Lyle and Walsh, Journal of the Chemical Society, Dalton Transactions, 1978)."], "ground_state": {"method": "r²SCAN", "program": "dft", "energy_above_hull_meV_per_atom": 0, "magnetic_order": "antiferromagnetic"}, "notes_on_the_results": {"notes": ["The values aren't for the structure given, but for the one to which it relaxes again in PBEsol, where its volume is 3.1% smaller. The moments within its atoms' spheres are 2% below the ground state's.", "The two spins conduct alike along every direction, so the current isn't polarised.", "Any mean free path isn't scaled to the converged plasma energies, and its convergence wasn't checked. With an eighth of the points on the mesh for the Fermi surface, the resistivity differs by up to 2%. For any spin that carries much of the current, the full mesh's density of states is within 3% of the converged one. The phonons' own mesh wasn't refined. The phonons were calculated directly at none of the wavevectors that would double the magnetic cell, so an instability there could be missed.", "The remaining notes are on the crystal's structure and ground state.", "In its magnetic order, a distortion strains the crystal by up to 0.3%, which is averaged out in the structure that is given."]}, "run_times": {"this_property": ["PBEsol single point, 2 runs (6 atoms, spin-polarised): 4 s (108 k-points) and 4 s (1,323 k-points) on 4 vCPUs.", "PBEsol relaxation (6 atoms, 500 k-points, spin-polarised, 6 steps): 10 s on 4 vCPUs (Intel Xeon).", "PBEsol DFPT electron–phonon coupling with its ground state and Boltzmann resistivity (6 atoms, 3,125 k-points, 25-point q-mesh, 12,800-point fine k- and q-mesh, spin-polarised): 52 min on 60 vCPUs (Intel Xeon).", "Together these used 52 vCPU-hours."]}}